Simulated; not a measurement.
{"formula": "Sr2CuGaO3S", "space_group": "P4/nmm", "property": "electronic permittivity and Born charges", "method": {"name": "HSE06 perturbation theory, with the ions held, on the structure from r²SCAN", "program": "dft", "known_error": "In our tests of HSE06 on 19 crystals without moments, the electronic permittivity was typically 2% from the measured one, and at worst 35% too low."}, "notes": ["The structure's stability wasn't tested in HSE06.", "The remaining notes are on the crystal's structure and ground state.", "r²SCAN puts Cu's and Ag's filled d levels too high, so such a compound's gap is typically 0.8 to 1.5 eV too narrow, and can close."], "caution": "Some of these results are doubtful; see the notes after them.", "structure": {"origin_choice": 2, "cell": {"a": 3.858, "c": 15.749}, "sites": [["Sr", "2c", 0.25, 0.25, 0.1843], ["Sr", "2c", 0.25, 0.25, 0.4133], ["Cu", "2a", 0.75, 0.25, 0], ["Ga", "2c", 0.25, 0.25, 0.6884], ["O", "2c", 0.25, 0.25, 0.5693], ["O", "4f", 0.75, 0.25, 0.2884], ["S", "2c", 0.25, 0.25, 0.9099]], "relaxed_in": "r²SCAN", "starting_structure": "a calculated one from the Materials Project"}, "values": {"electronic_permittivity": null, "refractive_index": null, "principal_refractive_indices": null, "birefringence": null, "reflectance_below_the_gap": null, "electronic_polarisability_Å3_per_formula_unit": null, "electronic_permittivity_tensor": null, "born_charges_e": null}, "ground_state": {"method": "r²SCAN", "program": "dft", "energy_above_hull_meV_per_atom": 15, "magnetic_order": "none"}, "notes_on_the_results": {"notes": ["The numbers that follow are only as calculated, and are too unsure to count as results. The response to a field didn't converge with the k-points of our usual mesh, and no finer one was run.", "Electronic permittivity ε∞, with the ions held: 4.62 in the plane of a and b and 4.26 along c, with a mean of 4.50. Well below the gap and above the vibrations, the mean gives a refractive index of 2.122, and the birefringence is 0.085, with the lower index for a field along c.", "Born charges in e, as means over directions, with their range over an element's sites: Sr +2.52 to +2.65, Cu +0.76, Ga +3.29, O −2.43 to −2.42, S −1.95.", "Where the gap without exact exchange is narrow or closed, as it is here, HSE06's electronic permittivity can be far off."]}, "run_times": {"this_property": ["HSE06 single point (16 atoms, 32 k-points): 22 s on 16 vCPUs (AMD EPYC).", "HSE06 DFPT permittivity and Born charges with their ground state (16 atoms, 32 k-points): 7.8 min on 16 vCPUs (AMD EPYC).", "Together these used 2.2 vCPU-hours."]}}